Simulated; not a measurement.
{"formula": "Gd2Ge2O7", "space_group": "Fd-3m", "property": "band gap", "method": {"name": "HSE06, without phonons or spin–orbit coupling", "program": "dft", "known_error": "In our tests on crystals other than halides to which it gave 4 to 6 eV, HSE06 missed 14 measured band gaps by 0.4 eV on average, nearly always too narrow, and 28 edges of absorption by as much, either way."}, "notes": ["HSE06's band edges were sought on its k-mesh, at points where the ground state's bands lie at or near their edges, and where its own levels pointed to a narrower gap. So a place that symmetry doesn't fix is usually taken from those bands, and is only rough.", "HSE06 with spin–orbit coupling isn't set up here for magnets.", "Coordinates of k are in the reciprocal axes of the conventional cell.", "The remaining notes are on the crystal's structure and ground state.", "r²SCAN can choose the wrong magnetic order, or give one to a crystal that really has none."], "caution": "The crystal's structure or ground state is in some doubt; see the notes after the results.", "structure": {"origin_choice": 2, "cell": {"a": 10.005}, "sites": [["Gd", "16c", 0, 0, 0], ["Ge", "16d", 0.5, 0.5, 0.5], ["O", "8a", 0.125, 0.125, 0.125], ["O", "48f", 0.4252, 0.125, 0.125]], "relaxed_in": "r²SCAN", "starting_structure": "a guess, made by putting other elements into another crystal's structure, and relaxing or resizing it with learned potentials"}, "values": {"band_gap_eV": 4.7, "gap_type": "indirect", "valence_top_at": "near k = (0.67, 0.67, 0)", "conduction_bottom_at": "Γ", "least_direct_gap_eV": 5.02, "least_direct_gap_at": "Γ", "band_gap_with_spin_orbit_eV": null}, "ground_state": {"method": "r²SCAN", "program": "dft", "energy_above_hull_meV_per_atom": 10, "band_gap_eV": 3.54, "magnetic_order": "antiferromagnetic"}, "notes_on_the_results": {"notes": ["The remaining notes are on the crystal's structure and ground state.", "The crystal lies 10 meV per atom above another structure of this formula, one from OQMD in space group P4_12_12."]}, "run_times": {"this_property": ["HSE06 single point with band energies, 2 runs (22 atoms, 3×3×3 k-mesh, spin-polarised): 38 s (bands at 4 k-points) and 38 s (bands at 1 k-point) on 16 vCPUs (AMD EPYC)."]}}